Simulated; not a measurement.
{"formula": "LaRh6Ga12", "space_group": "R-3m", "property": "relaxed structure and formation energy", "method": {"name": "r²SCAN", "program": "dft", "known_error": "On alloys and other crystals with few anions or none in our tests, it missed measured formation enthalpies by 0.05 eV per atom and volumes by 1.5% on average. Its competing phases and elements may have used any of our builds. Put on one zero, their energies agreed within 0.13 meV per atom in nine of ten, but about one magnetic run in fifty ended in another state."}, "notes": ["A learned potential took the relaxation's first steps, and DFT finished it. No distortion of lower symmetry was looked for, except any that an order of spins or orbitals brings, so the crystal may be unstable against one.", "The hull is built from a list of measured and predicted phases of these elements, in the same method. Most of those were relaxed by a learned potential and then loosely by DFT, which in a few left the potential's cell as it was.", "In our tests the cohesive energies of 22 transition metals missed by 0.4 eV per atom on average, and a compound carries its elements' errors in proportion.", "The states at the Fermi level are averaged over about 0.1 eV.", "A label such as Ga1 counts that element's sites, in the structure's order.", "The formation energy is relative to double hcp La, fcc Rh and α-Ga.", "Our list of phases has no other structure of this formula, so none was compared."], "structure": {"cell": {"a": 11.319, "c": 8.556}, "sites": [["La", "3a", 0, 0, 0], ["Rh", "18h", 0.139, 0.861, 0.5875], ["Ga", "18g", 0.3838, 0, 0.5], ["Ga", "18h", 0.0923, 0.9077, 0.3176]], "relaxed_in": "r²SCAN", "before_relaxation": {"source": "a calculated one from the Alexandria database", "space_group": "R-3m", "cell": {"a": 11.399, "c": 8.672}, "sites": [["La", "3a", 0, 0, 0], ["Rh", "18h", 0.14, 0.86, 0.5857], ["Ga", "18g", 0.3846, 0, 0.5], ["Ga", "18h", 0.0915, 0.9085, 0.317]]}}, "values": {"formation_energy_eV_per_atom": -0.61, "energy_above_hull_meV_per_atom": 66, "cohesive_energy_eV_per_atom": 4.33, "band_gap_eV": 0.0, "states_at_fermi_level_per_eV_per_atom": 0.26, "unenhanced_sommerfeld_coefficient_mJ_per_K2_per_mol_of_atoms": 0.62, "density_g_per_cm3": 8.36, "volume_Å3_per_atom": 16.65, "magnetic_order": "none", "dimensions_of_bonding": 3, "is_polar": false, "nearest_neighbours_Å": {"Rh–Ga": 2.48, "La–Ga": 3.26}, "neighbours": {"La": "18 Ga (6 at 3.26 and 12 at 3.80 Å)", "Rh": "8 Ga (7 at 2.48 to 2.54 and 1 at 2.86 Å) and 2 Rh at 3.11 Å", "Ga1": "4 Rh (2 at 2.52 and 2 at 2.54 Å), 7 Ga at 2.63 to 3.31 Å and 2 La at 3.80 Å", "Ga2": "4 Rh (1 at 2.48, 2 at 2.54 and 1 at 2.86 Å), 5 Ga (2 at 2.70, 1 at 2.93 and 2 at 3.13 Å) and 1 La at 3.26 Å"}, "shortest_distances_of_other_pairs_Å": {"La–Rh": 3.87}, "lowest_mixture_of_other_formulas": [{"formula": "Rh3Ga5", "space_group": "P-1", "share_of_atoms": 0.632, "formation_energy_eV_per_atom": -0.633, "structure_is_from": "the Materials Project"}, {"formula": "La2Rh3Ga9", "space_group": "Cmcm", "share_of_atoms": 0.368, "formation_energy_eV_per_atom": -0.75, "structure_is_by_analogy": true}], "energy_above_that_mixture_meV_per_atom": 66}, "notes_on_the_results": {"notes": ["No lower state came from starting with parallel spins."]}, "run_times": {"relaxation_and_ground_state": ["The learned potential PET-MAD, first guess at the structure, which DFT may not use (19 atoms): 11 s on 4 vCPUs (Intel Xeon).", "r²SCAN single point, 2 runs (19 atoms): 32 s (100 k-points, light settings) and 42 s (28 k-points, spin-polarised) on 4 vCPUs (Intel Xeon).", "r²SCAN single point, 3 runs (19 atoms): from 15 s (100 k-points, spin-polarised, light settings) to 18 s (7×7×7 k-mesh) on 16 vCPUs (Intel Xeon), summing to 49 s.", "r²SCAN relaxation (19 atoms, 175 k-points, 7 steps): 28 s on 16 vCPUs (Intel Xeon).", "r²SCAN single point with band energies (19 atoms, 175 k-points, bands at 103 k-points): 33 s on 16 vCPUs (Intel Xeon).", "Together these used 35 vCPU-minutes."]}}